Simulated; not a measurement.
{"formula": "TaNi4Pd", "space_group": "F-43m", "property": "plasma frequency and Fermi velocity", "method": {"name": "r²SCAN", "program": "The DFT code and BoltzTraP2 26.3.1", "known_error": "In our tests on 28 metals, its plasma frequencies missed the measured ones by 13% in the median and were mostly too high, most of all in the magnets Fe and FeSn, at 1.7 and 2.6 times the measured."}, "notes": ["BoltzTraP2 interpolated the bands from 104 irreducible k-points. The sums over the Fermi surface are at 300 K, without spin–orbit coupling. The plasma frequency is Drude's, unscreened. All electrons are taken to have one mean free path λ, which isn't calculated. Correlations that make electrons heavier are left out.", "These are the figures of the magnetic order that is given, and can change much with that order."], "caution": "The crystal's structure or ground state is in some doubt; see the notes after the results.", "values": {"plasma_frequency_eV": 3.35, "rms_fermi_velocity_1e5_m_per_s": 3.17, "resistivity_times_mean_free_path_1e-16_ohm_m2": 14.8, "spin_polarisation_of_current_percent": -35}, "structure": {"cell": {"a": 6.616}, "sites": [["Ta", "4a", 0, 0, 0], ["Ni", "16e", 0.6247, 0.6247, 0.6247], ["Pd", "4c", 0.25, 0.25, 0.25]], "relaxed_in": "r²SCAN", "starting_structure": "a calculated one from the Alexandria database"}, "ground_state": {"method": "r²SCAN", "program": "dft", "energy_above_hull_meV_per_atom": 0, "magnetic_order": "ferromagnetic", "kind_of_order_is_decided_in_this_method": false}, "notes_on_the_results": {"notes": ["The mean plasma frequency is 1.91 eV for the majority spin and 2.76 eV for the minority spin, which add in squares. In these sums the two spins have 0.23 and 0.29 states per eV and atom, with root-mean-square velocities of 2.74 and 3.47 × 10⁵ m/s. With one relaxation time, the current's spin polarisation is 35%, in favour of the minority spin.", "The remaining notes are on the crystal's structure and ground state.", "The magnetic order is undecided, since the lowest states are too close to rank with confidence. DFT often gives a metal weak moments that the real one lacks, so this one's may not be real."]}, "run_times": {"this_property": ["r²SCAN single point with band energies, 2 runs (6 atoms, 11×11×11 k-mesh, spin-polarised): 20 s (bands at 45 k-points) and 22 s (bands at 104 k-points) on 4 vCPUs (AMD EPYC).", "r²SCAN single point with band energies (6 atoms, 11×11×11 k-mesh, bands at 320 k-points, spin-polarised): 18 s on 16 vCPUs (AMD EPYC).", "BoltzTraP2, band interpolation and Boltzmann transport, 2 runs (6 atoms, 12 bands): 8 s (45 irreducible k-points) and 8 s (104 irreducible k-points) on 4 vCPUs (AMD EPYC).", "Together these used 8.7 vCPU-minutes."]}}